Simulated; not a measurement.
{"formula": "Ba2HfZrSe6", "space_group": "Fm-3m", "property": "band gap", "method": {"name": "HSE06, without phonons or spin–orbit coupling, but for the values that name the coupling", "program": "dft", "known_error": "In our tests on 27 semiconductors to which it gave under 1 eV, HSE06 missed the measured gap by 0.2 eV on average."}, "notes": ["The change that spin–orbit coupling makes to the gap is from HSE06 made self-consistent with it.", "In our tests on 16 gaps under 4 eV, HSE06 with the coupling was 0.2 eV narrower than measured on average, and it can be 1 eV narrower in an ionic crystal."], "structure": {"cell": {"a": 10.438}, "sites": [["Ba", "8c", 0.25, 0.25, 0.25], ["Hf", "4a", 0, 0, 0], ["Zr", "4b", 0.5, 0.5, 0.5], ["Se", "24e", 0.249, 0, 0]], "relaxed_in": "r²SCAN+rVV10", "starting_structure": "a calculated one from the Alexandria database"}, "values": {"band_gap_eV": 0.78, "gap_type": "direct", "valence_top_at": "Γ", "conduction_bottom_at": "Γ", "least_direct_gap_eV": 0.78, "band_gap_with_spin_orbit_eV": 0.66, "least_direct_gap_with_spin_orbit_eV": 0.66}, "ground_state": {"method": "r²SCAN+rVV10", "program": "dft", "energy_above_hull_meV_per_atom": 90, "band_gap_eV": 0.46, "band_gap_with_spin_orbit_eV": 0.34, "magnetic_order": "none"}, "notes_on_the_results": {"notes": ["The remaining notes are on the crystal's structure and ground state.", "The crystal's relaxation began in space group Pmmn with 20 atoms in the primitive cell, and ended within 0.03 Å of the higher symmetry of space group Fm-3m."]}, "run_times": {"this_property": ["HSE06 single point, 2 runs (10 atoms): 8 s (16 k-points) and 22 s (4×4×4 k-mesh) on 16 vCPUs (AMD EPYC).", "HSE06+SOC single point (10 atoms, 16 k-points): 51 s on 16 vCPUs (AMD EPYC).", "Together these used 22 vCPU-minutes."]}}